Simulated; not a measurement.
{"formula": "LaSc3(BO3)4", "space_group": "R32", "property": "Bader charges", "method": {"name": "r²SCAN, with Bader's analysis of the density", "program": "our DFT code", "known_error": "In our tests on over 100 crystals, our DFT code's and VASP's mean charges of an element differed by 0.01 e in the median, and by about 0.3 e at most, in perchlorates, where our DFT code's match a calculation with all the electrons."}, "notes": ["A Bader charge is not an oxidation state: in a salt it's usually smaller, and in an alloy it also counts how the atoms share the space.", "Our own script averages the atoms' charges, and gives any maximum of the density on a bond between two like atoms of a non-metal or metalloid to those atoms.", "The remaining notes are on the crystal's structure and ground state.", "The gap in r²SCAN is typically 20 to 30% too narrow, by our tests."], "structure": {"cell": {"a": 9.836, "c": 7.97}, "sites": [["La", "3a", 0, 0, 0], ["Sc", "9d", 0.4513, 0, 0], ["B", "3b", 0, 0, 0.5], ["B", "9e", 0.5508, 0, 0.5], ["O", "9e", 0.1403, 0, 0.5], ["O", "9e", 0.4106, 0, 0.5], ["O", "18f", 0.0207, 0.8075, 0.1824]], "relaxed_in": "r²SCAN", "starting_structure": "a calculated one from the Materials Project"}, "values": {"mean_charges_e": {"La": 2.26, "Sc": 2.18, "B": 2.42, "O": -1.54}, "mean_basin_volumes_Å3": {"La": 18.6, "Sc": 8.4, "B": 1.5, "O": 14.4}}, "ground_state": {"method": "r²SCAN", "program": "our DFT code", "energy_above_hull_meV_per_atom": 0, "magnetic_order": "none"}, "run_times": {"this_property": ["Our DFT code, r²SCAN single point with Bader charges (20 atoms, 176 k-points): 17 s on 4 vCPUs (AMD EPYC)."]}}